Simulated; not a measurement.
{"formula": "Sr2Pd3Zn2", "space_group": "C2/m", "property": "plasma frequency and Fermi velocity", "method": {"name": "r²SCAN", "program": "The DFT code and BoltzTraP2 26.3.1", "known_error": "In our tests on 28 metals, its plasma frequencies missed the measured ones by 13% in the median and were mostly too high, most of all in the magnets Fe and FeSn, at 1.7 and 2.6 times the measured."}, "notes": ["BoltzTraP2 interpolated the bands from 1024 irreducible k-points. The sums over the Fermi surface are at 300 K, without spin–orbit coupling. The plasma frequency is Drude's, unscreened. All electrons are taken to have one mean free path λ, which isn't calculated. Correlations that make electrons heavier are left out."], "structure": {"cell": {"a": 11.117, "b": 4.183, "c": 7.224, "beta": 116.76}, "sites": [["Sr", "4i", 0.3605, 0, 0.2498], ["Pd", "2a", 0, 0, 0], ["Pd", "4i", 0.1472, 0, 0.4339], ["Zn", "4i", 0.3734, 0, 0.7844]], "relaxed_in": "r²SCAN", "starting_structure": "a calculated one from the Alexandria database"}, "values": {"plasma_frequency_eV": 4.62, "rms_fermi_velocity_1e5_m_per_s": 6.56, "resistivity_times_mean_free_path_1e-16_ohm_m2": 15.8, "lowest_plasma_frequency_eV": 3.53, "highest_plasma_frequency_eV": 5.31, "resistivity_times_mean_free_path_along_best_axis_1e-16_ohm_m2": 12.8, "resistivity_times_mean_free_path_along_worst_axis_1e-16_ohm_m2": 23.2}, "ground_state": {"method": "r²SCAN", "program": "dft", "energy_above_hull_meV_per_atom": 90, "magnetic_order": "none"}, "notes_on_the_results": {"notes": ["The plasma frequency is 5.31 eV at 18° from the normal to the ab plane, 4.86 along b and 3.53 at 18° from a, with a root mean square of 4.62. On their own k-mesh, these sums have 0.41 states per eV and atom at the Fermi level.", "The resistivity times λ is 12.8 × 10⁻¹⁶ Ω m² at 21° from the normal to the ab plane, 14.6 along b and 23.2 at 4° from [10−1], with a harmonic mean of 15.8."]}, "run_times": {"this_property": ["r²SCAN single point with band energies, 5 runs (7 atoms, 300 k-points): from 8 s (bands at 144 k-points) to 15 s (bands at 1,024 k-points) on 16 vCPUs (AMD EPYC), summing to 59 s.", "BoltzTraP2, band interpolation and Boltzmann transport, 3 runs (7 atoms, 4 bands): from 5 s (144 irreducible k-points) to 9 s (1,024 irreducible k-points) on 4 vCPUs (AMD EPYC), summing to 21 s.", "Together these used 17 vCPU-minutes."]}}